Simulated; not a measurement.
{"formula": "Ca2ZnSi2O7", "space_group": "P-42_1m", "property": "the electronic and static permittivities, Born charges and optical vibrations at Γ", "method": {"name": "the dielectric response, starting from the crystal as relaxed in BLYP", "program": "our DFT code", "run_in": "BLYP", "as_run": ["Our DFT code calculated the response to a field and the vibrations at Γ by perturbation theory in BLYP, for the relaxed crystal."], "by_quantity": ["birefringence: BLYP, of the electrons alone, at long wavelengths; in size", "refractive index: BLYP, of the electrons alone, at long wavelengths"], "in_general": "Perturbation theory gives the electronic permittivity and, except in most magnets, the Born charges. Where it can't take the ground state's functional, another stands in. Harmonic vibrations give the ions' part. Against measurements, r²SCAN's electronic permittivity was typically 5% off (HSE06's 2%), at worst 31% high or 66% low, and the top frequency 3%. Across 120 crystals, r²SCAN's static permittivity was typically 4% off below 20, and 21% above. Our DFT code gives the electrons' response and force constants. A repeat uses VASP. Our own scripts take slopes where runs give only forces or Berry phases, impose symmetry and sum rules, find the modes, and apply Gonze and Lee's formulas."}, "notes": ["Our DFT code calculated the response to a field and the vibrations at Γ by perturbation theory in BLYP, for the relaxed crystal."], "caution": "Some of these results are doubtful; see the notes after them.", "structure": {"cell": {"a": 7.963, "c": 5.104}, "sites": [["Ca", "4e", 0.1716, 0.6716, 0.5005], ["Zn", "2a", 0, 0, 0], ["Si", "4e", 0.3597, 0.8597, 0.0661], ["O", "2c", 0, 0.5, 0.8179], ["O", "4e", 0.357, 0.857, 0.7503], ["O", "8f", 0.0825, 0.1869, 0.7814]], "relaxed_in": "BLYP", "starting_structure": "a measured one from the Crystallography Open Database"}, "values": {"electronic_permittivity": 2.97, "static_permittivity": 13.7, "refractive_index": 1.725, "birefringence": 0.01, "lowest_optical_vibration_at_Γ_in_cm⁻¹": -15, "highest_vibration_at_Γ_without_the_longitudinal_shift_in_cm⁻¹": 962, "highest_vibration_at_Γ_with_the_longitudinal_shift_in_cm⁻¹": 1035}, "notes_on_the_results": {"notes": ["Electronic permittivity ε∞, with the ions held: 2.99 in the plane of a and b and 2.95 along c, with a mean of 2.97. Well below the gap and above the vibrations, the mean gives a refractive index of 1.725, and the birefringence is 0.010, with the lower index for a field along c.", "Born charges in e, as means over directions: Ca +2.46 (principal values +2.19, +2.42 and +2.76), Zn +2.05 (principal values +1.65, +2.25 and +2.25), Si +2.88, O1 −1.94 (principal values −2.95, −1.52 and −1.37), O2 −1.76 (principal values −2.24, −1.60 and −1.43), O3 −1.82 (principal values −2.26, −1.69 and −1.50).", "Static permittivity, with the ions free and the cell held: 16.4 in the plane of a and b and 8.32 along c, with a mean of 13.7. Of the 10.7 that the ions add to the mean, 5.97 comes from the vibration at 104 cm⁻¹ (kinetic energy 46% Ca and 39% O). No mean frequency of the polar vibrations is given, since the lowest vibration came out imaginary.", "Optical vibrations at Γ, without the longitudinal shift, run from 15i to 962 cm⁻¹, and number 69. The lowest one's kinetic energy is 51% Ca and 45% O, and the highest one's 67% O and 33% Si. With the field that a long polar wave brings, the highest frequency in any direction is 1035 cm⁻¹, and that vibration's kinetic energy is 52% O and 48% Si.", "The lowest frequency is too near zero to tell whether the crystal would distort, since for such a vibration a real one under 26 cm⁻¹ can't be told from an imaginary one.", "By site, the lowest vibration's kinetic energy is 51% Ca, 27% O3 and 18% O2."], "on_the_method": {"caveats": ["No mean frequency of the polar vibrations is given, since the lowest vibration came out imaginary.", "The lowest frequency is too near zero to tell whether the crystal would distort, since for such a vibration a real one under 26 cm⁻¹ can't be told from an imaginary one."]}}, "run_times": {"this_calculation": ["Our DFT code, BLYP DFPT Γ-point phonons, permittivity and Born charges with their ground state (24 atoms, 24 k-points, further k-points of its own for the field's response): 26 s on 16 vCPUs (AMD EPYC)."]}}